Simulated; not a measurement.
{"formula": "La2Ta3O8S2", "space_group": "Pnnm", "property": "doping limits", "method": {"name": "r²SCAN supercells of the charged native defects, at one k-point, corrected for their size, and set against HSE06's band edges", "program": "VASP 6.6.1, with our DFT code for the band edges and the permittivity, and pydefect 0.10.1 for the correction", "known_error": "Where two crystals' limits differed by 0.75 eV or more, the one with the lower value had reached the higher measured carrier density in 26 of 26 p-type pairs, mostly against three oxides, and 36 of 47 n-type ones, and in wide gaps the limits can be too hopeful by 0.7 eV or more."}, "notes": ["A limit is the Fermi level at which the first of these native defects costs nothing, and says nothing of whether a dopant dissolves or is shallow.", "The remaining notes are on the crystal's structure and ground state.", "The gap in r²SCAN is typically 20 to 30% too narrow, by our tests."], "structure": {"cell": {"a": 9.893, "b": 11.83, "c": 7.657}, "sites": [["La", "4g", 0.2055, 0.3353, 0], ["La", "4g", 0.2713, 0.8449, 0], ["Ta", "4e", 0, 0, 0.287], ["Ta", "8h", 0.1365, 0.5809, 0.2502], ["O", "4g", 0.1332, 0.554, 0], ["O", "4g", 0.3493, 0.0498, 0], ["O", "8h", 0.0558, 0.3976, 0.2559], ["O", "8h", 0.1969, 0.9756, 0.2656], ["O", "8h", 0.2129, 0.7226, 0.25], ["S", "4g", 0.0195, 0.1327, 0], ["S", "4g", 0.4822, 0.6536, 0]], "relaxed_in": "r²SCAN", "starting_structure": "a calculated one from the Materials Project"}, "values": {"host_band_gap_eV": 1.8, "p_type_limit_above_valence_band_eV": 0.26, "n_type_limit_below_conduction_band_eV": 0.14, "growth_for_these_limits": "the best for each doping", "are_only_lower_bounds": true}, "ground_state": {"method": "r²SCAN", "program": "our DFT code", "energy_above_hull_meV_per_atom": 0, "magnetic_order": "none"}, "notes_on_the_results": {"notes": ["The limits are from vacancies of La, Ta, O and S; interstitial La, Ta, O and S; the antisites La on Ta, La on O, La on S, Ta on La, Ta on O, Ta on S, O on La, O on Ta, O on S, S on La, S on Ta and S on O. Of the sites of O, only three were calculated. Net charges are in brackets, with any spin. The elements' usual charges are no guide here, so each is taken with its electrons paired at growing charges of both signs, up to one that is too great for it, and beyond 4 only as far as its ions' full charges lead. One that involves only La keeps its usual charge, though. Unpaired electrons are tried where one of those states has a level for them. A listed state needn't be the defect's stable one anywhere in the gap, and at a high charge may include carriers that the host traps beside it. A defect that rebuilds its bonds in a way that wasn't calculated may cost less, which would make a limit too hopeful. The supercell has 120 atoms, and its images lie 12.5 Å apart. There, at one mean-value k-point, away from Γ, VASP relaxed 373 defect structures with PBEsol, and then, with r²SCAN, each defect's best at each charge that it held. A relaxation stops, often at its first step in the second functional, once it is predicted to gain under 4 meV more in the first or 8 meV in the second, and that gain is counted. One that runs out of steps may have up to 50 meV left. The size correction (after Kumagai and Oba) uses a static permittivity of 17 to 29 by axis.", "Aligned by the mean electrostatic potential, HSE06's valence-band top lies 0.32 eV below r²SCAN's, and its conduction-band bottom 0.32 eV above r²SCAN's, whose gap is 1.16 eV with the supercell's settings. These values leave out spin–orbit coupling, which narrows the ground state's gap by 0.02 eV. The chemical potentials are bounded by the crystal's competing phases, calculated in our DFT code with r²SCAN at 0 K, and by O₂ at 1000 K and 1 bar, with free energies from CODATA and the NIST-JANAF tables. Any lower form of its own formula is ignored.", "p-type limit: 0.26 eV, counted from the valence-band top into the gap. With the Fermi level there, La on Ta (3+, spin 1/2) and O on S (4+) cost nothing. By HSE06's edges that is too near the edge to tell whether p-type doping is hindered. This is in the growth that favours p-type doping most, with chemical potentials, counted from the elements at 0 K, of −5.56 eV for La, −2.54 eV for Ta, −3.34 eV for O and −0.52 eV for S, in equilibrium with solid La₈Ta₇S₂₂ (structure by analogy) and solid LaTa₇O₁₉ from the Materials Project. The limit depends on how stable solid La₈Ta₇S₂₂ really is, for which only a predicted structure was used.", "In that growth, with the Fermi level at the valence-band top, the formation energies, in the order in which the donors would pin it, are −0.79 eV for La on Ta (3+, spin 1/2), −1.05 eV for O on S (4+), −0.21 eV for the Ta vacancy (+), −0.39 eV for La on Ta (2+), −0.41 eV for S on O (4+), −0.10 eV for S on O (3+, spin 1/2), 0.08 eV for O on S (2+), 0.27 eV for interstitial S (4+), 0.37 eV for interstitial O (4+), 0.22 eV for interstitial O (2+), 0.59 eV for the S vacancy (4+), 0.33 eV for S on O (2+), 0.90 eV for the S vacancy (5+, spin 1/2), 0.59 eV for interstitial O (3+, spin 1/2), 0.71 eV for interstitial S (3+, spin 1/2), 1.31 eV for the O vacancy (4+), 0.66 eV for interstitial S (2+), 2.07 eV for Ta on La (4+), 1.66 eV for S on Ta (3+), 3.63 eV for interstitial Ta (5+), 1.49 eV for the S vacancy (2+), 2.45 eV for S on La (3+), 5.81 eV for Ta on S (7+), 6.40 eV for Ta on O (7+), 5.55 eV for Ta on O (6+, spin 1/2), 3.70 eV for interstitial Ta (4+, spin 1/2), 6.26 eV for Ta on S (6+, spin 1/2), 6.51 eV for La on S (6+, spin 1/2), 2.17 eV for the O vacancy (2+), 5.84 eV for Ta on O (5+), 2.41 eV for Ta on La (2+), 6.55 eV for Ta on S (5+), 6.59 eV for La on S (5+), 4.12 eV for interstitial Ta (3+), 6.95 eV for La on O (5+), 6.03 eV for Ta on O (4+, spin 1/2), 7.00 eV for La on S (4+, spin 1/2), 5.27 eV for interstitial La (3+), 5.43 eV for O on Ta (3+), 6.34 eV for Ta on O (3+), 2.14 eV for S on La (+), 4.67 eV for interstitial Ta (2+, spin 1/2), 7.07 eV for Ta on S (3+), 2.48 eV for O on La (+), 7.44 eV for La on S (3+), 2.48 eV for O on Ta (+), 8.21 eV for La on O (3+), 2.80 eV for Ta on La (+, spin 1/2), 2.81 eV for S on Ta (+), 6.67 eV for Ta on O (2+, spin 1/2), 7.61 eV for Ta on S (2+, spin 1/2), 7.98 eV for La on S (2+, spin 1/2), 9.21 eV for La on O (2+, spin 1/2), 5.43 eV for interstitial Ta (+, spin 1), 7.10 eV for Ta on O (+), 8.43 eV for Ta on S (+), 9.32 eV for La on S (+) and 10.35 eV for La on O (+). Where a defect costs more at a greater charge, by these energies it never takes that charge with the Fermi level in the gap. La on Ta (3+, spin 1/2) has 2 O at 2.25 Å, where Ta had 2 O at 1.98 Å, and lies 0.3 Å off the site.", "n-type limit: 0.14 eV, counted from the conduction-band bottom into the gap. With the Fermi level there, the La vacancy (3−) costs nothing. By HSE06's edges that is too near the edge to tell whether n-type doping is hindered. This is in the growth that favours n-type doping most, with chemical potentials, counted from the elements at 0 K, of −3.45 eV for La, −0.09 eV for Ta, −4.40 eV for O and −2.07 eV for S, in equilibrium with solid LaTaO₄ from the Materials Project, solid La₈Ta₇S₂₂ (structure by analogy) and solid Ta₃S₂ from the Materials Project. The limit depends on how stable solid La₈Ta₇S₂₂ really is, for which only a predicted structure was used.", "In that growth, with the Fermi level at the conduction-band bottom, the formation energies, in the order in which the acceptors would pin it, are −0.41 eV for the La vacancy (3−), 0.18 eV for O on La (5−), 0.23 eV for the Ta vacancy (3−), 0.72 eV for the Ta vacancy (5−), 0.79 eV for O on La (4−, spin 1/2), 1.05 eV for the O vacancy (4−), 0.65 eV for La on Ta (2−), 1.40 eV for the Ta vacancy (4−, spin 1/2), 0.88 eV for the Ta vacancy (2−, spin 1/2), 1.12 eV for Ta on La (2−), 1.84 eV for O on La (3−), 1.97 eV for interstitial O (3−, spin 1/2), 2.30 eV for S on La (3−), 1.79 eV for S on O (2−), 1.90 eV for interstitial O (2−), 1.97 eV for the O vacancy (2−), 3.25 eV for interstitial S (3−, spin 1/2), 5.60 eV for O on Ta (5−), 3.65 eV for S on Ta (3−), 3.80 eV for O on Ta (3−), 2.71 eV for O on La (2−, spin 1/2), 1.37 eV for S on O (−, spin 1/2), 4.27 eV for Ta on S (3−), 6.26 eV for O on Ta (4−, spin 1/2), 1.58 eV for the O vacancy (−, spin 1/2), 3.21 eV for interstitial S (2−), 2.04 eV for Ta on La (−, spin 1/2), 4.35 eV for O on Ta (2−, spin 1/2), 4.56 eV for Ta on S (2−, spin 1/2), 2.40 eV for the Ta vacancy (−), 2.52 eV for interstitial O (−, spin 1/2), 3.54 eV for interstitial Ta (−), 3.85 eV for O on La (−), 4.17 eV for Ta on O (−), 4.52 eV for Ta on S (−), 5.20 eV for S on La (−), 6.11 eV for S on Ta (−), 6.15 eV for O on Ta (−) and 8.07 eV for La on O (−). Where a defect costs more at a greater charge, by these energies it never takes that charge with the Fermi level in the gap. Around the La vacancy (3−), its 7 nearest O (at first 2.47 to 2.68 Å away) move about 0.15 Å outwards.", "The Ta vacancy (3+), the Ta vacancy (2+), La on Ta (4+), Ta on La (3+), O on La (3+), O on La (2+), O on Ta (2+), S on La (2+), La on Ta (−) and S on La (2−) are left out, since each doesn't hold that charge here, and takes electrons from the valence band or from distant atoms. The S vacancy (2−), the S vacancy (−), interstitial Ta (3−), interstitial Ta (2−), interstitial O (4−), interstitial S (4−), La on Ta (4−), La on Ta (3−), La on O (3−), La on O (2−), La on S (−), Ta on La (4−), Ta on La (3−), Ta on O (3−), Ta on O (2−), O on Ta (7−), O on Ta (6−), O on S (2−), O on S (−), S on La (5−), S on La (4−), S on Ta (5−), S on Ta (4−), S on O (4−) and S on O (3−) are left out, since each doesn't hold that charge here, and gives electrons to the conduction band or to distant atoms. The O vacancy (3−) is left out, since it gave no energy, so a limit may in truth lie deeper in the gap. Whether a defect holds a charge was tested only in PBEsol or r²SCAN, so a state that is left out might be held with the Fermi level between r²SCAN's band edge and HSE06's. Both limits lie beyond r²SCAN's own band edges, so such a state could pin the Fermi level sooner. One of the runs for each of O on La (3−) and O on La (5−) gave no usable energy, so a cheaper form may have been missed. A hole or an electron in a wide orbital that is made of a band's own states is taken to move with that band's edge from r²SCAN to HSE06. The formation energies above include that change, which is 0.32 eV for the S vacancy (5+, spin 1/2), 0.32 eV for interstitial S (3+, spin 1/2), 0.64 eV for Ta on O (7+), 0.64 eV for the Ta vacancy (−), 0.64 eV for the O vacancy (2−), 0.32 eV for interstitial O (3−, spin 1/2), 0.32 eV for interstitial S (3−, spin 1/2), 0.64 eV for O on Ta (−), 0.32 eV for O on Ta (2−, spin 1/2), 0.64 eV for S on La (−) and 0.64 eV for S on O (2−).", "A self-trapped hole in the perfect crystal, which isn't counted here, costs nothing with the Fermi level at least 0.54 eV above the valence-band top, so by this method it pins the Fermi level there first.", "A self-trapped electron in the perfect crystal, which isn't counted here, costs nothing with the Fermi level at least 0.30 eV below the conduction-band bottom, so by this method it pins the Fermi level there first."]}, "run_times": {"this_property": ["Our DFT code, r²SCAN single point (60 atoms, 12 k-points): 35 s on 4 vCPUs (AMD EPYC).", "Our DFT code, HSE06 single point with band energies (60 atoms, 12 k-points, bands at 2 k-points): 12 min on 32 vCPUs (AMD EPYC).", "Our DFT code, r²SCAN single point with band energies (60 atoms, 24 k-points, bands at 4 k-points): 19 s on 16 vCPUs (AMD EPYC).", "Our DFT code, r²SCAN DFPT Γ-point phonons, permittivity and Born charges with their ground state (60 atoms, 24 k-points, further k-points of its own for the field's response): 13 min on 16 vCPUs (Intel Xeon).", "pydefect, finite-size charge corrections, 471 runs: 2 to 4 s each on 4 vCPUs, summing to 19 min.", "Its runs, timed or not, include those on the perfect crystal, and any on an element, but not those behind its hull of competing phases."]}}